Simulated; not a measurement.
{"formula": "La5YMg2", "space_group": "I4/mmm", "property": "electric field gradients and quadrupole couplings", "method": {"name": "r²SCAN", "program": "dft", "known_error": "In our tests on 74 crystals, 83 quadrupole couplings of various elements lay typically 10% from the measured ones, and within 25% four times in five, though small ones can be far off."}, "notes": ["The gradients are for atoms at rest. Vzz is the tensor's principal value of largest size. A coupling is the size of eQVzz/h, for the isotope's tabulated quadrupole moment Q (Stone, IAEA, INDC(NDS)-0833, 2021). A site's number counts its element's sites in the structure's order."], "caution": "Some of these results are doubtful; see the notes after them.", "values": {"sites": {"La1": {"Vzz_1e21_V_per_m2": -9.55, "asymmetry": 0.0, "Vzz_axis": "along c", "isotope": "139La", "quadrupole_coupling_size_MHz": 47.6, "highest_NQR_line_MHz": 10.2}, "La2": {"Vzz_1e21_V_per_m2": 11.8, "asymmetry": 0.78, "Vzz_axis": "at 22° to its shortest bond (to La)", "isotope": "139La", "quadrupole_coupling_size_MHz": 58.6, "highest_NQR_line_MHz": 11.7}, "Y": {"Vzz_1e21_V_per_m2": -4.69, "asymmetry": 0.0}, "Mg": {"Vzz_1e21_V_per_m2": 0.19, "asymmetry": 0.01, "isotope": "25Mg", "quadrupole_coupling_size_MHz": 0.92, "highest_NQR_line_MHz": 0.276}}}, "structure": {"cell": {"a": 8.264, "c": 7.93}, "sites": [["La", "2a", 0, 0, 0], ["La", "8f", 0.25, 0.25, 0.25], ["Y", "2b", 0, 0, 0.5], ["Mg", "4c", 0, 0.5, 0]], "relaxed_in": "r²SCAN", "starting_structure": "a calculated one from the Alexandria database"}, "ground_state": {"method": "r²SCAN", "program": "dft", "energy_above_hull_meV_per_atom": 86, "magnetic_order": "none"}, "notes_on_the_results": {"notes": ["At Y and Mg, a coarser mesh of k-points may change the gradient by up to a quarter, or by 0.04 × 10²¹ V/m² where it is small."]}, "run_times": {"this_property": ["r²SCAN single point with electric field gradients (8 atoms, 1,372 k-points): 13 s on 16 vCPUs (AMD EPYC).", "r²SCAN single point with electric field gradients (8 atoms, 9×9×9 k-mesh): 24 s on 4 vCPUs (AMD EPYC).", "Together these used 5.1 vCPU-minutes."]}}